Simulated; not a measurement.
{"formula": "Ca4RhCuZn2", "space_group": "P-6m2", "property": "Bader charges", "method": {"name": "r²SCAN+rVV10, with Bader's analysis of the density", "program": "our DFT code", "known_error": "In our tests on over 100 crystals, our DFT code's and VASP's mean charges of an element differed by 0.01 e in the median, and by about 0.3 e at most, in perchlorates, where our DFT code's match a calculation with all the electrons."}, "notes": ["Sites are numbered by element in the order of the structure's list, and are given only where an element's atoms differ by 0.05 e or more.", "A Bader charge is not an oxidation state: in a salt it's usually smaller, and in an alloy it also counts how the atoms share the space.", "Our own script averages the atoms' charges, and gives any maximum of the density on a bond between two like atoms of a non-metal or metalloid to those atoms.", "Electrons between the atoms, as in an electride, count as an atom's unless the density has a maximum there."], "values": {"mean_charges_e": {"Ca": 1.13, "Rh": -1.73, "Cu": -1.11, "Zn": -0.83}, "charges_of_unlike_sites_e": {"Ca1": 1.06, "Ca2": 1.19, "Zn1": -0.4, "Zn2": -1.26}, "mean_basin_volumes_Å3": {"Ca": 23.6, "Rh": 36.6, "Cu": 28.6, "Zn": 30.5}}, "structure": {"cell": {"a": 4.226, "c": 14.267}, "sites": [["Ca", "2g", 0, 0, 0.3683], ["Ca", "2h", "1/3", "2/3", 0.1293], ["Rh", "1e", "2/3", "1/3", 0], ["Cu", "1f", "2/3", "1/3", 0.5], ["Zn", "1a", 0, 0, 0], ["Zn", "1d", "1/3", "2/3", 0.5]], "relaxed_in": "r²SCAN+rVV10", "starting_structure": "a calculated one from the Open Quantum Materials Database"}, "ground_state": {"method": "r²SCAN+rVV10", "program": "our DFT code", "energy_above_hull_meV_per_atom": 40, "magnetic_order": "none"}, "run_times": {"this_property": ["Our DFT code, r²SCAN+rVV10 single point with Bader charges (8 atoms, 576 k-points): 46 s on 4 vCPUs (AMD EPYC)."]}}